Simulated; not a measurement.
{"formula": "AgCuInF6", "space_group": "C2/c", "property": "relaxed structure and formation energy", "method": {"name": "r²SCAN+U (U = 3 eV on Cu)", "program": "dft", "known_error": "On oxides, oxysalts and halides of mono- and divalent Cu in our tests, each left out of the fit of its elements' energies, it missed measured formation enthalpies by 0.02 eV per atom on average. Its competing phases and elements may have used one too. Put on one zero, their energies agreed within 0.13 meV per atom in nine of ten, but about one magnetic run in fifty ended in another state."}, "notes": ["A learned potential took the relaxation's first steps, and DFT finished it. No distortion of lower symmetry was looked for, except any that an order of spins or orbitals brings, so the crystal may be unstable against one.", "The hull is built from a list of measured and predicted phases of these elements, in the same method. Most of those were relaxed by a learned potential and then loosely by DFT, which in a few left the potential's cell as it was.", "The energies of the metals with a U, and of O₂, F₂ and Cl₂, each have a shift that is fitted to measured formation enthalpies.", "A label such as F1 counts that element's sites, in the structure's order.", "The formation energy is relative to fcc Ag, Cu's fitted energy, tetragonal In and F₂'s fitted energy.", "Our list of phases has no other structure of this formula, so none was compared.", "In our tests on five chlorides and bromides, the gap in r²SCAN with a U was up to 1.5 eV too narrow. We have tested no fluoride, whose gap may be several eV too narrow.", "r²SCAN+U can choose the wrong magnetic order, or give one to a crystal that really has none.", "Where Cu is beyond divalent, the gap and the moments can be false: r²SCAN with a U gave both to LaCuO₃, whose films are paramagnetic metals (Wang et al., arXiv:2504.07369, 2025).", "With a U, an order of the d orbitals can distort a crystal far more than it really does."], "caution": "Some of these results are doubtful; see the notes after them.", "structure": {"cell": {"a": 5.39, "b": 9.693, "c": 10.038, "beta": 90.73}, "sites": [["Ag", "4a", 0, 0, 0], ["Cu", "4e", 0, 0.3314, 0.25], ["In", "4e", 0, 0.6627, 0.25], ["F", "8f", 0.1371, 0.4992, 0.14], ["F", "8f", 0.1797, 0.1831, 0.1356], ["F", "8f", 0.2, 0.1815, 0.6481]], "relaxed_in": "r²SCAN+U (U = 3 eV on Cu)", "before_relaxation": {"source": "a calculated one from the Alexandria database", "space_group": "P-31c", "cell": {"a": 5.568, "c": 10.097}, "sites": [["Ag", "2b", 0, 0, 0], ["Cu", "2c", "1/3", "2/3", 0.25], ["In", "2d", "2/3", "1/3", 0.25], ["F", "12i", 0.0064, 0.3653, 0.1404]]}}, "values": {"formation_energy_eV_per_atom": -2.105, "energy_above_hull_meV_per_atom": 47, "band_gap_eV": 1.45, "gap_is_direct": false, "least_direct_gap_eV": 1.52, "density_g_per_cm3": 5.07, "volume_Å3_per_atom": 14.57, "magnetic_order": "antiferromagnetic", "kind_of_order_is_decided_in_this_method": false, "net_moment_μB_per_formula_unit": 0.0, "dimensions_of_bonding": 3, "is_polar": false, "nearest_neighbours_Å": {"Cu–F": 1.91, "In–F": 2.07, "Ag–F": 2.42}, "neighbours": {"Ag": "6 F (2 at 2.42, 2 at 2.43 and 2 at 2.54 Å) [AgF₆ octahedron]", "Cu": "6 F (2 at 1.91, 2 at 2.09 and 2 at 2.11 Å) [CuF₆ octahedron, uneven bonds, angles 79 to 94°]", "In": "6 F (4 at 2.07 and 2 at 2.13 Å) [InF₆ octahedron, angles 77 to 96°]", "F1": "1 In at 2.07 Å, 1 Cu at 2.11 Å (In–F–Cu 100°) and 1 Ag at 2.42 Å", "F2": "1 In at 2.07 Å, 1 Cu at 2.09 Å (In–F–Cu 99°) and 1 Ag at 2.43 Å", "F3": "1 Cu at 1.91 Å, 1 In at 2.13 Å (Cu–F–In 103°) and 1 Ag at 2.54 Å"}, "shortest_distances_of_other_pairs_Å": {"Cu–In": 3.15, "Ag–In": 3.98}, "lowest_mixture_of_other_formulas": [{"formula": "Ag2InF5", "space_group": "Pnma", "share_of_atoms": 0.444, "formation_energy_eV_per_atom": -2.022, "structure_is_from": "Alexandria"}, {"formula": "CuF2", "space_group": "P2_1/c", "share_of_atoms": 0.333, "formation_energy_eV_per_atom": -1.878, "structure_is_from": "the Materials Project"}, {"formula": "InF3", "space_group": "R-3c", "share_of_atoms": 0.222, "formation_energy_eV_per_atom": -2.82, "structure_is_from": "the Materials Project"}], "energy_above_that_mixture_meV_per_atom": 47}, "notes_on_the_results": {"notes": ["The lowest orders that were compared lie within 1 meV per magnetic atom of each other, so in this method the crystal would order only below about 10 K, if at all, unless other pairs of spins couple more strongly.", "The crystal's relaxation began in space group P-31c with 18 atoms in the primitive cell, and didn't keep that symmetry.", "Through its 6 F, Ag shares corners with 6 Cu and 6 In. Through its 6 F, Cu shares edges with 3 In, and corners with 6 Ag. Through its 6 F, In shares edges with 3 Cu, and corners with 6 Ag.", "The magnetic order is undecided, since the lowest states are too close to rank with confidence.", "The gap depends on the order: in r²SCAN+U and on the same k-points, another state, with a net moment of 1.0 μB per formula unit, has a gap that is 0.09 eV narrower.", "Occupations of the d shells' natural orbitals, out of 1 for each spin, with U = 3 eV on Cu: Cu, majority 1.00 × 3, 0.99 × 2 and minority 1.00 × 3, 0.99, 0.20.", "The electrons with a U may settle in several states, and this is the lowest that a search found in this cell. The orbitals with a U have less symmetry than the starting structure, and the atoms were free to follow.", "The band gap is indirect, from Γ to a point near k = (0.43, 0, 0.28). The least direct gap lies at Γ. Here k is in the reciprocal axes of the conventional cell."]}, "run_times": {"relaxation_and_ground_state": ["The learned potential PET-MAD, first guess at the structure, which DFT may not use (18 atoms): 11 s on 4 vCPUs (AMD EPYC).", "r²SCAN+U single point (18 atoms, 48 k-points, spin-polarised): 35 s on 4 vCPUs (AMD EPYC).", "r²SCAN+U search for the lowest filling of the orbitals, 3 runs (18 atoms, 12 k-points, spin-polarised, light settings): 20 s to 2.5 min each on 4 vCPUs (AMD EPYC), summing to 5.3 min.", "r²SCAN+U single point, 16 runs (18 atoms): from 9 s (40 k-points, light settings) to 53 s (48 k-points, spin-polarised) on 4 vCPUs (AMD EPYC), summing to 7.2 min.", "r²SCAN+U single point, 8 runs (36 atoms, spin-polarised, light settings): from 13 s (20 k-points) to 27 s (24 k-points) on 16 vCPUs (AMD EPYC), summing to 2.7 min.", "r²SCAN+U relaxation, 5 runs (18 atoms, spin-polarised): from 22 s (45 k-points, 9 steps) to 56 s (160 k-points, 2 steps) on 16 vCPUs (AMD EPYC), summing to 2.5 min.", "r²SCAN+U single point with band energies, 2 runs (18 atoms, 160 k-points, spin-polarised): 47 s (bands at 15 k-points) and 53 s (bands at 99 k-points) on 16 vCPUs (AMD EPYC).", "Together these used 2.7 vCPU-hours."]}}